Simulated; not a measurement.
{"formula": "Sr4V2O4(Se2O5)(SeO3)4", "space_group": "Fdd2", "property": "formation and cohesive energy", "units": {"formation energy": "eV per atom", "cohesive energy": "eV per atom"}, "notes": ["The measured volume is a single paper's, mostly at room temperature, and other papers' can differ from it by 1 or 2%.", "These energies are for 0 K, without zero-point motion, and without spin–orbit coupling unless their method names it.", "The starting structure is a measured one from the Crystallography Open Database, with 66 atoms in the primitive cell.", "The ground states with a U are in PBE+U (U = 2.4 eV on V).", "A method without structure_from relaxed the crystal itself. Its time sums all of its runs on this crystal, with any search of magnetic orders. A method with structure_from starts from that ground state, whose runs its time leaves out, and so does one with relaxed_again_from, which then relaxes the crystal by its own method. Runs on elements and free atoms, which many crystals share, are mostly left out too. Machines differ, so like runs' times can differ severalfold. K-points are counted before symmetry."], "calculated": {"the local density approximation": [{"method": "LDA", "program": "our DFT code", "notes": ["Its PAW files were made for PBE, and in tests two programs' LDA formation energies typically differed by 0.01 eV per atom, and by 0.02 in oxides."], "values": {"formation energy": -2.062}, "volume_above_measured_percent": -7.8, "vCPU_hours": 1.4, "longest_run": "Our DFT code, LDA relaxation (66 atoms, 9 k-points, 12 steps): 2.0 min on 16 vCPUs (Intel Xeon)"}], "GGAs": [{"method": "BLYP", "program": "our DFT code", "caution": "Some of these results are doubtful; see the notes after them.", "values": {"formation energy": -1.825}, "volume_above_measured_percent": 13.6, "vCPU_hours": 1.3, "longest_run": "Our DFT code, BLYP single point with band energies (66 atoms, 9 k-points, bands at 40 k-points): 73 s on 16 vCPUs (Intel Xeon)", "notes_on_the_results": {"notes": ["Its relaxation moved far from the starting structure, so its bonding may differ from the real crystal's."]}}, {"method": "PBE", "program": "VASP 6.6.1", "values": {"formation energy": -1.78}, "volume_above_measured_percent": 8.1}, {"method": "PBE", "program": "our DFT code", "values": {"formation energy": -1.784}, "volume_above_measured_percent": 8.0, "vCPU_hours": 1.6, "longest_run": "Our DFT code, PBE single point (66 atoms, 45 k-points): 1.8 min on 16 vCPUs (Intel Xeon)"}, {"method": "PBEsol", "program": "our DFT code", "values": {"formation energy": -1.843}, "volume_above_measured_percent": -0.4, "vCPU_hours": 1.3, "longest_run": "Our DFT code, PBEsol single point with band energies (66 atoms, 9 k-points, bands at 42 k-points): 61 s on 16 vCPUs (AMD EPYC)"}, {"method": "PBEsol", "program": "VASP 6.6.1", "values": {"formation energy": -1.842}, "volume_above_measured_percent": -0.3}, {"method": "revPBE", "program": "our DFT code", "caution": "Some of these results are doubtful; see the notes after them.", "values": {"formation energy": -1.655}, "volume_above_measured_percent": 15.8, "vCPU_hours": 1.5, "longest_run": "Our DFT code, revPBE relaxation (66 atoms, 9 k-points, 10 steps): 1.8 min on 16 vCPUs (Intel Xeon)", "notes_on_the_results": {"notes": ["Its relaxation moved far from the starting structure, so its bonding may differ from the real crystal's.", "Its formation energy is from fcc Sr (space group Fm-3m, ferromagnetic in revPBE, unlike the real metal), bcc V (space group Im-3m), trigonal Se (space group P3_121) and O₂ molecules."]}}, {"method": "RPBE", "program": "our DFT code", "caution": "Some of these results are doubtful; see the notes after them.", "values": {"formation energy": -1.653}, "volume_above_measured_percent": 17.8, "vCPU_hours": 1.2, "longest_run": "Our DFT code, RPBE single point with band energies (66 atoms, 9 k-points, bands at 40 k-points): 61 s on 16 vCPUs (AMD EPYC)", "notes_on_the_results": {"notes": ["Its relaxation moved far from the starting structure, so its bonding may differ from the real crystal's.", "Its formation energy is from fcc Sr (space group Fm-3m, ferromagnetic in RPBE, unlike the real metal), bcc V (space group Im-3m), trigonal Se (space group P3_121) and O₂ molecules."]}}], "GGAs with dispersion forces": [{"method": "BEEF-vdW", "program": "VASP 6.6.1", "values": {"formation energy": -1.805}, "volume_above_measured_percent": 9.6}, {"method": "optB86b-vdW", "program": "VASP 6.6.1", "values": {"formation energy": -1.913}, "volume_above_measured_percent": -1.2}, {"method": "optB88-vdW", "program": "VASP 6.6.1", "values": {"formation energy": -1.967}, "volume_above_measured_percent": -0.1}, {"method": "PBE+D3", "program": "our DFT code", "values": {"formation energy": -1.826}, "volume_above_measured_percent": 0.7, "vCPU_hours": 1.3, "longest_run": "Our DFT code, PBE+D3 single point with band energies (66 atoms, 9 k-points, bands at 42 k-points): 86 s on 16 vCPUs (Intel Xeon)"}, {"method": "rev-vdW-DF2", "program": "VASP 6.6.1", "values": {"formation energy": -1.899}, "volume_above_measured_percent": -0.5}, {"method": "revPBE+D3", "program": "our DFT code", "values": {"formation energy": -1.742}, "volume_above_measured_percent": 0.6, "vCPU_hours": 1.6, "longest_run": "Our DFT code, revPBE+D3 single point with band energies (66 atoms, 9 k-points, bands at 42 k-points): 2.7 min on 16 vCPUs (Intel Xeon)"}, {"method": "rVV10", "program": "VASP 6.6.1", "values": {"formation energy": -1.916}, "volume_above_measured_percent": 1.0}, {"method": "vdW-DF-cx", "program": "VASP 6.6.1", "values": {"formation energy": -1.863}, "volume_above_measured_percent": -1.7}, {"method": "vdW-DF2", "program": "VASP 6.6.1", "values": {"formation energy": -1.977}, "volume_above_measured_percent": 7.8}, {"method": "vdW-DF3-opt2", "program": "VASP 6.6.1", "values": {"formation energy": -1.93}, "volume_above_measured_percent": -1.7}], "meta-GGAs": [{"method": "LAK", "program": "VASP 6.6.1", "values": {"formation energy": -1.96}, "volume_above_measured_percent": 2.0, "notes_on_the_results": {"notes": ["Its formation energy is from fcc Sr (space group Fm-3m), bcc V (space group Im-3m, antiferromagnetic in LAK, unlike the real metal), trigonal Se (space group P3_121) and O₂ molecules."]}}, {"method": "MS2", "program": "VASP 6.6.1", "values": {"formation energy": -1.838}, "volume_above_measured_percent": 2.0}, {"method": "revTPSS", "program": "VASP 6.6.1", "notes": ["In our tests this functional took one or more elements, which it isn't run on, to energies that seem too low by over 0.1 eV per atom. A compound could do the same."], "values": {"formation energy": -1.768}, "volume_above_measured_percent": 3.5}, {"method": "r²SCAN", "program": "our DFT code", "values": {"formation energy": -1.922, "cohesive energy": 4.69}, "volume_above_measured_percent": 0.9, "vCPU_hours": 1.6, "longest_run": "Our DFT code, r²SCAN single point with band energies (66 atoms, 9 k-points, bands at 42 k-points): 63 s on 16 vCPUs (AMD EPYC)", "notes_on_the_results": {"notes": ["Its formation energy is from fcc Sr (space group Fm-3m, ferromagnetic in r²SCAN, unlike the real metal; the moments lower it by about 8 meV per atom), bcc V (space group Im-3m), trigonal Se (space group P3_121) and O₂ molecules."]}}, {"method": "r²SCAN", "program": "VASP 6.6.1", "values": {"formation energy": -1.93, "cohesive energy": 4.67}, "volume_above_measured_percent": 0.9, "notes_on_the_results": {"notes": ["Its formation energy is from fcc Sr (space group Fm-3m, ferromagnetic in r²SCAN, unlike the real metal; the moments lower it by about 8 meV per atom), bcc V (space group Im-3m), trigonal Se (space group P3_121) and O₂ molecules."]}}, {"method": "r²SCAN+D3", "program": "our DFT code", "values": {"formation energy": -1.949}, "volume_above_measured_percent": -1.9, "vCPU_hours": 1.4, "longest_run": "Our DFT code, r²SCAN+D3 single point with band energies (66 atoms, 9 k-points, bands at 42 k-points): 70 s on 16 vCPUs (AMD EPYC)", "notes_on_the_results": {"notes": ["Its formation energy is from fcc Sr (space group Fm-3m, ferromagnetic in r²SCAN+D3, unlike the real metal; the moments lower it by about 8 meV per atom), bcc V (space group Im-3m), trigonal Se (space group P3_121) and O₂ molecules."]}}, {"method": "r²SCAN+D4", "program": "our DFT code", "values": {"formation energy": -1.959}, "volume_above_measured_percent": -1.5, "vCPU_hours": 1.8, "longest_run": "Our DFT code, r²SCAN+D4 single point with band energies (66 atoms, 9 k-points, bands at 42 k-points): 1.7 min on 16 vCPUs (Intel Xeon)", "notes_on_the_results": {"notes": ["Its formation energy is from fcc Sr (space group Fm-3m, ferromagnetic in r²SCAN+D4, unlike the real metal; the moments lower it by about 8 meV per atom), bcc V (space group Im-3m), trigonal Se (space group P3_121) and O₂ molecules."]}}, {"method": "r²SCAN+rVV10", "program": "our DFT code", "values": {"formation energy": -1.97, "cohesive energy": 4.81}, "volume_above_measured_percent": -2.8, "vCPU_hours": 1.7, "longest_run": "Our DFT code, r²SCAN+rVV10 single point with band energies (66 atoms, 9 k-points, bands at 42 k-points): 97 s on 16 vCPUs (Intel Xeon)", "notes_on_the_results": {"notes": ["Its formation energy is from fcc Sr (space group Fm-3m, ferromagnetic in r²SCAN+rVV10, unlike the real metal; the moments lower it by about 8 meV per atom), bcc V (space group Im-3m), trigonal Se (space group P3_121) and O₂ molecules."]}}, {"method": "SCAN", "program": "VASP 6.6.1", "values": {"formation energy": -1.957}, "volume_above_measured_percent": -0.7, "notes_on_the_results": {"notes": ["Its formation energy is from fcc Sr (space group Fm-3m, ferromagnetic in SCAN, unlike the real metal), bcc V (space group Im-3m, ferromagnetic in SCAN, unlike the real metal), trigonal Se (space group P3_121) and O₂ molecules."]}}], "functionals with a Hubbard U": [{"method": "PBE+U", "program": "our DFT code", "is_fitted_to_such_measurements": true, "notes": ["The reference energies of O₂, F₂, Cl₂ and each metal with a U, and most values of U, were fitted to measured formation enthalpies, which may have included this crystal's."], "values": {"formation energy": -2.044}, "volume_above_measured_percent": 8.1, "vCPU_hours": 1.7, "longest_run": "Our DFT code, PBE+U single point with band energies (66 atoms, 45 k-points, bands at 41 k-points): 2.0 min on 16 vCPUs (Intel Xeon)"}], "hybrid functionals": [{"method": "B3LYP", "program": "our DFT code", "values": {}, "volume_above_measured_percent": 8.6, "vCPU_hours": 4.2, "longest_run": "Our DFT code, B3LYP relaxation (66 atoms, 9 k-points, 9 steps): 3.6 min on 32 vCPUs (AMD EPYC)"}, {"method": "HSE06", "program": "our DFT code", "values": {"formation energy": -1.807}, "volume_above_measured_percent": 4.6, "vCPU_hours": 5.4, "longest_run": "Our DFT code, HSE06 relaxation (66 atoms, 9 k-points, 10 steps): 4.5 min on 32 vCPUs (AMD EPYC)", "notes_on_the_results": {"notes": ["Its formation energy is from fcc Sr (space group Fm-3m, ferromagnetic in the lowest state that our search found in HSE06, unlike the real metal; the moments lower it by about 5 meV per atom), bcc V (space group Im-3m, ferromagnetic in the lowest state that our search found in HSE06, unlike the real metal; the moments lower it by about 35 meV per atom), trigonal Se (space group P3_121) and O₂ molecules."]}}, {"method": "HSE06+D3", "program": "our DFT code", "values": {"formation energy": -1.849}, "volume_above_measured_percent": -3.0, "vCPU_hours": 3.9, "longest_run": "Our DFT code, HSE06+D3 relaxation (66 atoms, 9 k-points, 9 steps): 2.8 min on 32 vCPUs (AMD EPYC)", "notes_on_the_results": {"notes": ["Its formation energy is from fcc Sr (space group Fm-3m, ferromagnetic in the lowest state that our search found in HSE06+D3, unlike the real metal; the moments lower it by about 5 meV per atom), bcc V (space group Im-3m, ferromagnetic in the lowest state that our search found in HSE06+D3, unlike the real metal; the moments lower it by about 35 meV per atom), trigonal Se (space group P3_121) and O₂ molecules."]}}, {"method": "HSEsol", "program": "our DFT code", "values": {"formation energy": -1.872}, "volume_above_measured_percent": -1.4, "vCPU_hours": 21, "longest_run": "Our DFT code, HSEsol relaxation (66 atoms, 9 k-points, 8 steps): 31 min on 32 vCPUs (Intel Xeon)", "notes_on_the_results": {"notes": ["Its formation energy is from fcc Sr (space group Fm-3m, ferromagnetic in the lowest state that our search found in HSEsol, unlike the real metal), bcc V (space group Im-3m, ferromagnetic in the lowest state that our search found in HSEsol, unlike the real metal), trigonal Se (space group P3_121) and O₂ molecules."]}}, {"method": "PBE0", "program": "our DFT code", "values": {}, "volume_above_measured_percent": 4.2, "vCPU_hours": 5.6, "longest_run": "Our DFT code, PBE0 relaxation (66 atoms, 9 k-points, 10 steps): 4.9 min on 32 vCPUs (Intel Xeon)"}, {"method": "r²SCAN0", "program": "our DFT code", "values": {}, "volume_above_measured_percent": -0.3, "vCPU_hours": 5.3, "longest_run": "Our DFT code, r²SCAN0 relaxation (66 atoms, 9 k-points, 9 steps): 4.1 min on 32 vCPUs (Intel Xeon)", "notes_on_the_results": {"notes": ["Its formation energy is from fcc Sr (space group Fm-3m, ferromagnetic in the lowest state that our search found in r²SCAN0, unlike the real metal), bcc V (space group Im-3m), trigonal Se (space group P3_121) and O₂ molecules."]}}, {"method": "r²SCANh", "program": "our DFT code", "values": {}, "volume_above_measured_percent": 0.5, "vCPU_hours": 4.8, "longest_run": "Our DFT code, r²SCANh relaxation (66 atoms, 9 k-points, 8 steps): 3.9 min on 32 vCPUs (Intel Xeon)", "notes_on_the_results": {"notes": ["Its formation energy is from fcc Sr (space group Fm-3m, ferromagnetic in the lowest state that our search found in r²SCANh, unlike the real metal; the moments lower it by about 15 meV per atom), bcc V (space group Im-3m), trigonal Se (space group P3_121) and O₂ molecules."]}}]}, "without_a_value": [{"methods": ["AM05 in VASP"], "why": "It ran, and gave no value of this that we count. Its report says: Elemental O couldn't be calculated in AM05, so there is no formation energy."}, {"methods": ["r²SCAN in ABINIT"]}, {"methods": ["r²SCAN-L in VASP"], "why": "Our set-up doesn't run it."}, {"methods": ["OFR2 in VASP"], "why": "Our set-up doesn't run it."}]}